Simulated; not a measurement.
{"material": "amorphous Si₀.₉Al₀.₁O₁.₄₂N₀.₃₅ on Si₃Ge", "family": "amorphous insulators on silicon, germanium and other cubic channels", "design": {"channel": "Si3Ge", "host": "Si", "guest": "Al", "share": 0.1, "nitrogen": 0.2}, "what": "one periodic stack of amorphous Si₀.₉Al₀.₁O₁.₄₂N₀.₃₅ and Si₃Ge(001), with two interfaces", "formula": "Al5Ge24N21O82Si109", "method": "A stack is periodic, with two abrupt interfaces on Si₃Ge(001), and has no native oxide, interlayer, hydrogen or fixed charge. The insulator has just enough extra anions to take the electrons of the faces' cut bonds. The channel is an unstrained, ordered cell of eight atoms, and not a random alloy. The insulator was melted and quenched between the faces by the learned potential PET-MAD, with every mass set to 25 u, under restraints that keep the channel whole, its back bonds free of anions, the anions apart and the film unpolarised. Then r²SCAN relaxed it for up to about eight steps at one k-point, with the channel's inner planes held, and lined up the two sides by the potentials at their atoms. The insulator's edges are medians over 6 cells of the glass alone, which PET-MAD quenched and r²SCAN relaxed. They are from PBE0 with 1/ε∞ of exact exchange, in one snapshot of PET-MAD's zero-point and 300 K vibrations. The channel's edges are HSE06's at r²SCAN's lattice, with the valence edge raised as spin–orbit coupling raises r²SCAN's. The code is our DFT code, but for the channel's lattice and spin–orbit shift and the glass's ε∞, which are VASP's.", "check_against_measurements": {"summary": "This method failed its check, against internal photoemission from one group on 12 channels and photoemission from seven groups on silicon. Between channels, a change in the insulator's conduction edge over the channel's valence edge was 0.68 eV off (root mean square), where 0.5 was allowed and predicting no change gives 0.70. A change of insulator was 0.69 eV off for electrons, against 0.64, and 0.87 for holes, against 0.92. Without silica, both were about twice as far off as predicting no change. Against internal photoemission, the conduction edges of insulators other than silica lay 0.5 eV too low on silicon, on average, and 0.5 eV too high on germanium. Barriers for holes were 0.7 eV too high on average, and Al₂O₃'s and HfO₂'s on silicon 0.9 to 2.3 eV too high. Nine of the alloy channels weren't compared, SiGe among them. The channel's gap, which the barrier for electrons subtracts, is unchecked, as are the density, the permittivity and the bonds.", "properties": {}}, "caveats": ["The potential feels no long-range field, and it sets where the ions near the interface end up, and so the interface's dipole. Melting eight pairs again in r²SCAN moved their mean barriers by up to 0.7 eV, and the standard errors leave that out.", "A stack has a gap if r²SCAN gives it over 0.3 eV at its one k-point. The others are averaged in, and the mean is unsound if they are the majority.", "By our own rule, a cell is partly crystallised if its cations' strongest Bragg peak is over half a perfect crystal's. Glassy ones have 0.15 to 0.4 of it, and some lie between.", "The hybrid's gaps of these glasses can miss those of real films by about 2 eV either way. Silica's is 9.9 eV against a measured 8.9 (Afanas'ev and Stesmans, 2000)."], "against_photoemission": "This very pair wasn't compared. In the check's SiO₂ on Si, the insulator's conduction edge over the channel's valence edge is 0.11 eV below the median of 3 series of measurements (whose values span 0.2 eV), and the barrier for holes is 1.13 eV above the median of 5 series of measurements (whose values span 0.5 eV). Nitrogen moves the valence edge, and this design may miss by another amount.", "this_stack": {"electron_barrier_ev": null, "hole_barrier_ev": null, "r2scan_gap_at_one_k_point_ev": 0.031}, "mean_of_all_stacks": {"electron_barrier_ev": null, "hole_barrier_ev": null, "percent_with_a_gap": 40.0}, "partly_crystallised": false, "strongest_bragg_peak_of_the_cations": 0.16, "mean_atom_of_the_channel_faces": {"bonds_to_insulator_anions": 1.812, "bonds_to_insulator_cations": 0.062, "bonds_along_the_face": 0.125, "share_with_under_four_bonds": 0.062}, "largest_force_left_ev_angstrom": 0.099, "quench_ps": 13.8, "structure_from_learned_potential": {"lattice_angstrom": [[10.99, 0.0, 0.0], [0.0, 10.99, 0.0], [0.0, 0.0, 32.974]], "sites_fractional": [["Si", 0.9688, 0.0007, 0.4064], ["Si", 0.2753, 0.2467, 0.4139], ["Si", 0.9719, 0.4908, 0.4133], ["Si", 0.2899, 0.7723, 0.4193], ["Si", 0.4743, 0.004, 0.42], ["Si", 0.7861, 0.2705, 0.4132], ["Si", 0.4648, 0.4678, 0.4241], ["Si", 0.7747, 0.782, 0.4179], ["Ge", 0.1251, 0.3718, 0.3788], ["Si", 0.3822, 0.1253, 0.3698], ["Ge", 0.1291, 0.8738, 0.3791], ["Si", 0.3859, 0.6249, 0.3781], ["Ge", 0.6207, 0.3748, 0.3806], ["Si", 0.8713, 0.1369, 0.3655], ["Ge", 0.6183, 0.881, 0.3801], ["Si", 0.8682, 0.6331, 0.3738], ["Si", 0.0078, 0.2567, 0.3311], ["Ge", 0.2483, 0.9986, 0.3328], ["Si", 0.0034, 0.751, 0.3342], ["Ge", 0.2516, 0.503, 0.3355], ["Si", 0.5069, 0.2536, 0.3328], ["Ge", 0.7419, 0.9985, 0.3321], ["Si", 0.504, 0.7499, 0.3349], ["Ge", 0.7436, 0.5012, 0.3342], ["Si", 0.1236, 0.1264, 0.2916], ["Si", 0.3764, 0.3736, 0.2916], ["Si", 0.1236, 0.6264, 0.2916], ["Si", 0.3764, 0.8736, 0.2916], ["Si", 0.6236, 0.1264, 0.2916], ["Si", 0.8764, 0.3736, 0.2916], ["Si", 0.6236, 0.6264, 0.2916], ["Si", 0.8764, 0.8736, 0.2916], ["Si", 0.9986, 0.0014, 0.2509], ["Si", 0.2514, 0.2486, 0.2509], ["Si", 0.9986, 0.5014, 0.2509], ["Si", 0.2514, 0.7486, 0.2509], ["Si", 0.4986, 0.0014, 0.2509], ["Si", 0.7514, 0.2486, 0.2509], ["Si", 0.4986, 0.5014, 0.2509], ["Si", 0.7514, 0.7486, 0.2509], ["Ge", 0.1236, 0.3736, 0.2092], ["Si", 0.3764, 0.1264, 0.2092], ["Ge", 0.1236, 0.8736, 0.2092], ["Si", 0.3764, 0.6264, 0.2092], ["Ge", 0.6236, 0.3736, 0.2092], ["Si", 0.8764, 0.1264, 0.2092], ["Ge", 0.6236, 0.8736, 0.2092], ["Si", 0.8764, 0.6264, 0.2092], ["Si", 0.9986, 0.2486, 0.1666], ["Ge", 0.2514, 0.0014, 0.1666], ["Si", 0.9986, 0.7486, 0.1666], ["Ge", 0.2514, 0.5014, 0.1666], ["Si", 0.4986, 0.2486, 0.1666], ["Ge", 0.7514, 0.0014, 0.1666], ["Si", 0.4986, 0.7486, 0.1666], ["Ge", 0.7514, 0.5014, 0.1666], ["Si", 0.1236, 0.1264, 0.125], ["Si", 0.3764, 0.3736, 0.125], ["Si", 0.1236, 0.6264, 0.125], ["Si", 0.3764, 0.8736, 0.125], ["Si", 0.6236, 0.1264, 0.125], ["Si", 0.8764, 0.3736, 0.125], ["Si", 0.6236, 0.6264, 0.125], ["Si", 0.8764, 0.8736, 0.125], ["Si", 0.0011, 0.9981, 0.0809], ["Si", 0.2544, 0.2463, 0.0843], ["Si", 0.0101, 0.5001, 0.0843], ["Si", 0.2442, 0.7541, 0.0831], ["Si", 0.5019, 0.0044, 0.0842], ["Si", 0.7487, 0.2492, 0.0815], ["Si", 0.5032, 0.4998, 0.0855], ["Si", 0.7638, 0.7407, 0.0851], ["Ge", 0.1297, 0.3695, 0.0421], ["Si", 0.3901, 0.1428, 0.0412], ["Ge", 0.1094, 0.8593, 0.0343], ["Si", 0.3743, 0.6209, 0.047], ["Ge", 0.626, 0.385, 0.039], ["Si", 0.8766, 0.1264, 0.0383], ["Ge", 0.6247, 0.8562, 0.0479], ["Si", 0.9136, 0.6453, 0.043], ["Si", 0.9907, 0.2694, 0.9981], ["Ge", 0.2881, 0.9802, 0.0039], ["Si", 0.9286, 0.7049, 0.9697], ["Ge", 0.2903, 0.4704, 0.0033], ["Si", 0.4579, 0.3174, 0.9973], ["Ge", 0.716, 0.0036, 0.0054], ["Si", 0.4912, 0.7442, 0.0058], ["Ge", 0.8001, 0.4964, 0.0065], ["O", 0.4924, 0.3233, 0.9492], ["O", 0.7012, 0.7479, 0.9094], ["O", 0.6336, 0.1433, 0.667], ["Si", 0.229, 0.4103, 0.7601], ["Si", 0.3162, 0.0608, 0.6539], ["O", 0.364, 0.3576, 0.4314], ["Al", 0.8913, 0.0452, 0.8652], ["Al", 0.5394, 0.6843, 0.6735], ["N", 0.1779, 0.1362, 0.6627], ["Al", 0.0062, 0.1234, 0.6577], ["O", 0.9721, 0.5234, 0.652], ["Si", 0.6285, 0.1806, 0.4818], ["O", 0.8714, 0.2037, 0.8512], ["N", 0.736, 0.0867, 0.7461], ["Al", 0.2809, 0.669, 0.7189], ["Si", 0.4618, 0.8662, 0.6058], ["O", 0.8735, 0.8963, 0.4207], ["O", 0.8922, 0.4754, 0.7472], ["Si", 0.236, 0.4441, 0.5946], ["O", 0.8935, 0.7889, 0.4959], ["O", 0.0017, 0.1023, 0.4412], ["N", 0.7677, 0.0067, 0.9021], ["N", 0.8939, 0.0123, 0.8056], ["Si", 0.6647, 0.1048, 0.92], ["N", 0.952, 0.4375, 0.828], ["Si", 0.8603, 0.3068, 0.8181], ["N", 0.5198, 0.0899, 0.9006], ["O", 0.0666, 0.2236, 0.9588], ["Si", 0.025, 0.8428, 0.5118], ["Si", 0.6829, 0.9418, 0.7626], ["Si", 0.2636, 0.6101, 0.854], ["O", 0.0141, 0.0922, 0.897], ["O", 0.0145, 0.0465, 0.7449], ["O", 0.0607, 0.677, 0.9475], ["Si", 0.4058, 0.8172, 0.8818], ["Si", 0.4368, 0.5125, 0.7974], ["O", 0.7309, 0.6975, 0.8213], ["O", 0.206, 0.3382, 0.5614], ["Si", 0.8825, 0.104, 0.7625], ["N", 0.1365, 0.2963, 0.8722], ["O", 0.6031, 0.9154, 0.7217], ["O", 0.3308, 0.1674, 0.8518], ["Si", 0.1349, 0.6092, 0.48], ["O", 0.7773, 0.9589, 0.5718], ["Si", 0.7537, 0.7394, 0.4879], ["Si", 0.4761, 0.5849, 0.5867], ["O", 0.7632, 0.3273, 0.5585], ["O", 0.6356, 0.4993, 0.9204], ["O", 0.6505, 0.0862, 0.5185], ["N", 0.4232, 0.7424, 0.7094], ["O", 0.5229, 0.107, 0.4536], ["O", 0.5692, 0.2856, 0.6024], ["O", 0.5475, 0.3572, 0.6774], ["O", 0.7318, 0.4349, 0.6301], ["Si", 0.8583, 0.7757, 0.8208], ["O", 0.1116, 0.886, 0.8031], ["N", 0.5228, 0.5647, 0.6339], ["O", 0.3413, 0.9572, 0.617], ["N", 0.2836, 0.7149, 0.8938], ["Si", 0.4714, 0.0027, 0.9407], ["Si", 0.2097, 0.2255, 0.834], ["O", 0.2404, 0.3185, 0.7975], ["Al", 0.8973, 0.3849, 0.6513], ["Si", 0.6597, 0.3906, 0.5858], ["Si", 0.1679, 0.2883, 0.6783], ["O", 0.1056, 0.7188, 0.5112], ["O", 0.3775, 0.9946, 0.6941], ["O", 0.716, 0.5922, 0.494], ["Si", 0.9749, 0.5283, 0.7851], ["O", 0.7463, 0.1868, 0.4516], ["Si", 0.8084, 0.8552, 0.9063], ["O", 0.4, 0.8575, 0.9969], ["O", 0.2379, 0.3282, 0.7199], ["O", 0.4649, 0.8633, 0.9238], ["O", 0.3799, 0.8887, 0.4333], ["O", 0.1665, 0.7451, 0.7437], ["Si", 0.5974, 0.3568, 0.9154], ["Si", 0.1172, 0.3514, 0.5234], ["O", 0.3367, 0.5175, 0.7564], ["N", 0.5882, 0.5009, 0.5559], ["N", 0.609, 0.045, 0.9666], ["N", 0.8277, 0.901, 0.7876], ["O", 0.8681, 0.0931, 0.6818], ["N", 0.0106, 0.3025, 0.6894], ["Si", 0.535, 0.2387, 0.6483], ["O", 0.2564, 0.5388, 0.9544], ["Si", 0.7462, 0.1526, 0.698], ["Si", 0.185, 0.6319, 0.9254], ["O", 0.6529, 0.5823, 0.6952], ["O", 0.5444, 0.1498, 0.8225], ["Si", 0.4489, 0.0826, 0.8553], ["O", 0.9784, 0.3675, 0.5383], ["Si", 0.9132, 0.3377, 0.7291], ["O", 0.133, 0.5489, 0.8822], ["O", 0.9799, 0.0238, 0.6182], ["O", 0.8885, 0.3706, 0.9885], ["Si", 0.6095, 0.4832, 0.504], ["Si", 0.4764, 0.8825, 0.6961], ["Si", 0.5781, 0.2979, 0.8236], ["O", 0.9175, 0.1345, 0.5499], ["O", 0.9274, 0.2758, 0.6137], ["O", 0.1949, 0.6108, 0.6793], ["N", 0.9139, 0.2521, 0.7716], ["O", 0.0219, 0.5808, 0.4491], ["O", 0.7865, 0.3058, 0.7009], ["O", 0.8811, 0.8351, 0.9515], ["O", 0.1169, 0.2199, 0.5005], ["O", 0.2455, 0.6716, 0.4535], ["O", 0.5916, 0.8721, 0.7952], ["Si", 0.6748, 0.6321, 0.9386], ["Si", 0.111, 0.7466, 0.7876], ["O", 0.3904, 0.9424, 0.8536], ["O", 0.2363, 0.1327, 0.4446], ["Si", 0.9178, 0.005, 0.576], ["N", 0.897, 0.8427, 0.865], ["O", 0.4048, 0.178, 0.644], ["O", 0.536, 0.9441, 0.5705], ["O", 0.9639, 0.3671, 0.9084], ["O", 0.6113, 0.3288, 0.493], ["O", 0.337, 0.0455, 0.956], ["N", 0.3648, 0.5135, 0.841], ["Si", 0.0403, 0.2303, 0.909], ["N", 0.8101, 0.6025, 0.962], ["O", 0.0019, 0.9018, 0.5547], ["O", 0.1276, 0.118, 0.8136], ["O", 0.1036, 0.9564, 0.4883], ["O", 0.6671, 0.8372, 0.5121], ["Si", 0.8989, 0.2727, 0.5655], ["O", 0.4443, 0.731, 0.5806], ["O", 0.3608, 0.4989, 0.5766], ["O", 0.1093, 0.4935, 0.7663], ["O", 0.1618, 0.4735, 0.4981], ["O", 0.2052, 0.6826, 0.8175], ["O", 0.5647, 0.6705, 0.9705], ["O", 0.505, 0.7406, 0.856], ["N", 0.5366, 0.8405, 0.6492], ["O", 0.1467, 0.5645, 0.5987], ["Si", 0.0431, 0.4214, 0.8707], ["Si", 0.1181, 0.5352, 0.6474], ["Si", 0.0561, 0.012, 0.7912], ["N", 0.9684, 0.6816, 0.7956], ["O", 0.5081, 0.5201, 0.4685], ["Si", 0.6163, 0.4809, 0.6631], ["O", 0.5286, 0.6265, 0.7884], ["O", 0.7014, 0.2502, 0.9228], ["O", 0.8783, 0.3812, 0.4277], ["O", 0.7167, 0.3347, 0.8121], ["Si", 0.5885, 0.735, 0.8153], ["N", 0.1983, 0.3943, 0.642], ["Si", 0.1157, 0.0994, 0.4726], ["O", 0.5013, 0.3791, 0.7916], ["O", 0.5512, 0.3417, 0.8697], ["Si", 0.6571, 0.9557, 0.5437]]}, "structure_after_r2scan": {"lattice_angstrom": [[10.99, 0.0, 0.0], [0.0, 10.99, 0.0], [0.0, 0.0, 32.974]], "sites_fractional": [["Si", 0.963, 0.9957, 0.4082], ["Si", 0.2704, 0.2402, 0.4146], ["Si", 0.9653, 0.4876, 0.4154], ["Si", 0.2831, 0.7702, 0.42], ["Si", 0.4677, 0.9979, 0.4195], ["Si", 0.7812, 0.2665, 0.4154], ["Si", 0.4571, 0.4622, 0.4246], ["Si", 0.772, 0.7768, 0.4192], ["Ge", 0.1199, 0.3687, 0.3805], ["Si", 0.378, 0.1217, 0.3696], ["Ge", 0.1246, 0.873, 0.3798], ["Si", 0.3802, 0.622, 0.379], ["Ge", 0.6164, 0.3712, 0.3816], ["Si", 0.8678, 0.134, 0.3671], ["Ge", 0.6158, 0.877, 0.3809], ["Si", 0.8659, 0.6304, 0.3744], ["Si", 0.0041, 0.2532, 0.332], ["Ge", 0.245, 0.9956, 0.3327], ["Si", 0.0011, 0.7484, 0.3346], ["Ge", 0.2481, 0.4996, 0.336], ["Si", 0.5042, 0.2505, 0.3331], ["Ge", 0.7398, 0.9962, 0.3327], ["Si", 0.5009, 0.7465, 0.3354], ["Ge", 0.742, 0.4984, 0.3347], ["Si", 0.1236, 0.1264, 0.2916], ["Si", 0.3764, 0.3736, 0.2916], ["Si", 0.1236, 0.6264, 0.2916], ["Si", 0.3764, 0.8736, 0.2916], ["Si", 0.6236, 0.1264, 0.2916], ["Si", 0.8764, 0.3736, 0.2916], ["Si", 0.6236, 0.6264, 0.2916], ["Si", 0.8764, 0.8736, 0.2916], ["Si", 0.9986, 0.0014, 0.2509], ["Si", 0.2514, 0.2486, 0.2509], ["Si", 0.9986, 0.5014, 0.2509], ["Si", 0.2514, 0.7486, 0.2509], ["Si", 0.4986, 0.0014, 0.2509], ["Si", 0.7514, 0.2486, 0.2509], ["Si", 0.4986, 0.5014, 0.2509], ["Si", 0.7514, 0.7486, 0.2509], ["Ge", 0.1236, 0.3736, 0.2092], ["Si", 0.3764, 0.1264, 0.2092], ["Ge", 0.1236, 0.8736, 0.2092], ["Si", 0.3764, 0.6264, 0.2092], ["Ge", 0.6236, 0.3736, 0.2092], ["Si", 0.8764, 0.1264, 0.2092], ["Ge", 0.6236, 0.8736, 0.2092], ["Si", 0.8764, 0.6264, 0.2092], ["Si", 0.9986, 0.2486, 0.1666], ["Ge", 0.2514, 0.0014, 0.1666], ["Si", 0.9986, 0.7486, 0.1666], ["Ge", 0.2514, 0.5014, 0.1666], ["Si", 0.4986, 0.2486, 0.1666], ["Ge", 0.7514, 0.0014, 0.1666], ["Si", 0.4986, 0.7486, 0.1666], ["Ge", 0.7514, 0.5014, 0.1666], ["Si", 0.1236, 0.1264, 0.125], ["Si", 0.3764, 0.3736, 0.125], ["Si", 0.1236, 0.6264, 0.125], ["Si", 0.3764, 0.8736, 0.125], ["Si", 0.6236, 0.1264, 0.125], ["Si", 0.8764, 0.3736, 0.125], ["Si", 0.6236, 0.6264, 0.125], ["Si", 0.8764, 0.8736, 0.125], ["Si", 0.9982, 0.9975, 0.0814], ["Si", 0.2528, 0.2457, 0.0849], ["Si", 0.008, 0.5006, 0.0837], ["Si", 0.2448, 0.7513, 0.0842], ["Si", 0.5021, 0.0022, 0.084], ["Si", 0.7467, 0.2475, 0.0814], ["Si", 0.5018, 0.4989, 0.0854], ["Si", 0.7647, 0.74, 0.0854], ["Ge", 0.1222, 0.3627, 0.0422], ["Si", 0.3841, 0.1374, 0.0414], ["Ge", 0.1073, 0.8556, 0.0375], ["Si", 0.3657, 0.614, 0.0474], ["Ge", 0.6172, 0.3773, 0.0387], ["Si", 0.8685, 0.1191, 0.038], ["Ge", 0.6205, 0.8477, 0.0483], ["Si", 0.908, 0.6446, 0.0417], ["Si", 0.9807, 0.2614, 0.9985], ["Ge", 0.2804, 0.9731, 0.0066], ["Si", 0.9059, 0.692, 0.968], ["Ge", 0.2805, 0.4633, 0.0036], ["Si", 0.4463, 0.3097, 0.9971], ["Ge", 0.7011, 0.9964, 0.0045], ["Si", 0.4831, 0.737, 0.0073], ["Ge", 0.7892, 0.4891, 0.0081], ["O", 0.4736, 0.3102, 0.9487], ["O", 0.679, 0.7317, 0.9091], ["O", 0.6174, 0.1201, 0.6669], ["Si", 0.2026, 0.3914, 0.7596], ["Si", 0.2989, 0.044, 0.654], ["O", 0.359, 0.3499, 0.433], ["Al", 0.8691, 0.0266, 0.8632], ["Al", 0.5238, 0.6638, 0.6739], ["N", 0.1592, 0.1187, 0.6636], ["Al", 0.9866, 0.1026, 0.6666], ["O", 0.9618, 0.5201, 0.6557], ["Si", 0.617, 0.1744, 0.4817], ["O", 0.8498, 0.1826, 0.8492], ["N", 0.703, 0.0703, 0.751], ["Al", 0.2664, 0.6484, 0.722], ["Si", 0.4446, 0.8498, 0.6053], ["O", 0.8702, 0.8909, 0.4242], ["O", 0.8681, 0.4533, 0.7456], ["Si", 0.2155, 0.4355, 0.5947], ["O", 0.882, 0.7857, 0.5014], ["O", 0.9947, 0.0949, 0.4437], ["N", 0.7432, 0.9895, 0.9001], ["N", 0.8748, 0.9914, 0.8024], ["Si", 0.6419, 0.0881, 0.9185], ["N", 0.9284, 0.4143, 0.8258], ["Si", 0.8403, 0.2799, 0.8143], ["N", 0.4957, 0.0716, 0.9005], ["O", 0.0507, 0.214, 0.9583], ["Si", 0.0149, 0.8407, 0.5163], ["Si", 0.6584, 0.9249, 0.7644], ["Si", 0.2406, 0.5869, 0.854], ["O", 0.9843, 0.0747, 0.899], ["O", 0.01, 0.0165, 0.7441], ["O", 0.0379, 0.6649, 0.9463], ["Si", 0.3807, 0.7987, 0.8813], ["Si", 0.4127, 0.4909, 0.7981], ["O", 0.7066, 0.6781, 0.8214], ["O", 0.1751, 0.3347, 0.5617], ["Si", 0.8671, 0.0751, 0.7548], ["N", 0.111, 0.2757, 0.8715], ["O", 0.5837, 0.8932, 0.7225], ["O", 0.3075, 0.1503, 0.8517], ["Si", 0.1255, 0.6099, 0.4816], ["O", 0.7614, 0.9535, 0.571], ["Si", 0.7453, 0.7333, 0.4893], ["Si", 0.4605, 0.5687, 0.5867], ["O", 0.7476, 0.3192, 0.5549], ["O", 0.6145, 0.4836, 0.9208], ["O", 0.6321, 0.0795, 0.519], ["N", 0.4086, 0.7236, 0.7105], ["O", 0.5144, 0.1004, 0.4531], ["O", 0.5614, 0.2648, 0.6014], ["O", 0.5304, 0.337, 0.6756], ["O", 0.7193, 0.4174, 0.6297], ["Si", 0.8344, 0.7564, 0.8195], ["O", 0.0886, 0.8612, 0.8058], ["N", 0.5097, 0.5478, 0.6336], ["O", 0.3243, 0.9398, 0.6172], ["N", 0.259, 0.6953, 0.8929], ["Si", 0.4497, 0.9844, 0.9408], ["Si", 0.1853, 0.205, 0.8334], ["O", 0.2133, 0.2979, 0.7965], ["Al", 0.8926, 0.3834, 0.6451], ["Si", 0.6462, 0.3753, 0.5846], ["Si", 0.1451, 0.2735, 0.6759], ["O", 0.0942, 0.7148, 0.5147], ["O", 0.3596, 0.9767, 0.6942], ["O", 0.7057, 0.5869, 0.4964], ["Si", 0.9496, 0.5073, 0.7835], ["O", 0.7394, 0.1814, 0.4536], ["Si", 0.7847, 0.8396, 0.9049], ["O", 0.3984, 0.8561, 0.999], ["O", 0.207, 0.3121, 0.7189], ["O", 0.4356, 0.8452, 0.9242], ["O", 0.3743, 0.8845, 0.4346], ["O", 0.151, 0.7282, 0.745], ["Si", 0.5783, 0.341, 0.9141], ["Si", 0.1053, 0.3482, 0.5197], ["O", 0.3126, 0.4981, 0.7568], ["N", 0.5723, 0.4871, 0.5561], ["N", 0.5903, 0.029, 0.966], ["N", 0.8037, 0.8816, 0.7868], ["O", 0.8519, 0.0747, 0.6985], ["N", 0.9804, 0.2808, 0.6849], ["Si", 0.5214, 0.218, 0.6467], ["O", 0.2325, 0.5293, 0.956], ["Si", 0.7124, 0.1364, 0.7037], ["Si", 0.161, 0.6149, 0.9246], ["O", 0.6344, 0.5605, 0.696], ["O", 0.5206, 0.1301, 0.8224], ["Si", 0.4246, 0.0643, 0.855], ["O", 0.9596, 0.3599, 0.5257], ["Si", 0.8849, 0.316, 0.7271], ["O", 0.1099, 0.5261, 0.8828], ["O", 0.9296, 0.0366, 0.6231], ["O", 0.8811, 0.3658, 0.9904], ["Si", 0.5984, 0.4759, 0.5042], ["Si", 0.4586, 0.8651, 0.6967], ["Si", 0.5582, 0.2769, 0.822], ["O", 0.9052, 0.1306, 0.5488], ["O", 0.9305, 0.302, 0.6033], ["O", 0.1886, 0.5999, 0.6798], ["N", 0.8984, 0.2253, 0.7682], ["O", 0.0108, 0.5793, 0.4516], ["O", 0.7523, 0.283, 0.7046], ["O", 0.8575, 0.8224, 0.9506], ["O", 0.1197, 0.2133, 0.5001], ["O", 0.2339, 0.676, 0.4553], ["O", 0.5663, 0.8529, 0.7962], ["Si", 0.6542, 0.6165, 0.9384], ["Si", 0.0875, 0.7246, 0.7878], ["O", 0.3661, 0.9242, 0.8535], ["O", 0.2305, 0.1227, 0.444], ["Si", 0.898, 0.0072, 0.5773], ["N", 0.8729, 0.8253, 0.8637], ["O", 0.3896, 0.1591, 0.6434], ["O", 0.5226, 0.9295, 0.5716], ["O", 0.9379, 0.3484, 0.9074], ["O", 0.5972, 0.3221, 0.4923], ["O", 0.3183, 0.0328, 0.9573], ["N", 0.3414, 0.4887, 0.8417], ["Si", 0.016, 0.213, 0.9088], ["N", 0.7889, 0.5896, 0.9625], ["O", 0.9918, 0.9045, 0.5594], ["O", 0.1045, 0.0936, 0.8152], ["O", 0.0958, 0.9511, 0.4918], ["O", 0.6523, 0.8302, 0.5117], ["Si", 0.888, 0.2746, 0.5584], ["O", 0.4271, 0.7151, 0.581], ["O", 0.3441, 0.4828, 0.5774], ["O", 0.0849, 0.4768, 0.7649], ["O", 0.1585, 0.4727, 0.4978], ["O", 0.1776, 0.6535, 0.8174], ["O", 0.548, 0.6588, 0.9714], ["O", 0.4817, 0.7212, 0.8567], ["N", 0.5149, 0.8201, 0.6499], ["O", 0.1328, 0.5597, 0.6002], ["Si", 0.017, 0.3998, 0.8692], ["Si", 0.1068, 0.5285, 0.6488], ["Si", 0.0364, 0.9874, 0.7916], ["N", 0.9433, 0.6608, 0.7945], ["O", 0.4987, 0.5167, 0.4689], ["Si", 0.6015, 0.4612, 0.6626], ["O", 0.5024, 0.6069, 0.7891], ["O", 0.6799, 0.233, 0.9223], ["O", 0.8715, 0.3785, 0.4304], ["O", 0.6961, 0.3091, 0.8087], ["Si", 0.564, 0.7151, 0.8157], ["N", 0.1795, 0.3838, 0.642], ["Si", 0.1118, 0.0911, 0.4735], ["O", 0.4781, 0.3587, 0.791], ["O", 0.5359, 0.3249, 0.8682], ["Si", 0.6407, 0.9478, 0.5432]]}, "definitions": "The barrier for holes is the channel's valence edge less the insulator's, and that for electrons is the insulator's conduction edge less the channel's. By our own rule, the glass's valence edge passes over one filled level for every 20 anions, which in oxides usually puts it 0.2 to 0.7 eV under the highest, and with nitrogen can put it further. Its conduction edge passes over up to as many empty levels that are spread over fewer than ten atoms.", "notes_on_the_results": {"why_null": "Most of this design's stacks have no gap, so charge can cross their interfaces and pin the line-up. The mean barriers are left null, as are those of each stack with no gap."}, "run_times": ["r²SCAN and HSE06 on the channel's crystal in our DFT code (8 atoms): 120 s on 16 vCPUs (Intel Xeon).", "melt, quench and vibrations of the glass with PET-MAD, 6 runs (119 atoms): 1,418 to 2,712 s each on 4 vCPUs (AMD EPYC, Intel Xeon).", "r²SCAN relaxation of the glass in our DFT code, 6 runs (119 atoms): 96 to 355 s each on 16 vCPUs (AMD EPYC, Intel Xeon).", "levels of the glass in our DFT code, once with HSE06 and twice with dielectric-dependent PBE0, 6 runs (119 atoms): 161 to 348 s each on 16 vCPUs (AMD EPYC, Intel Xeon).", "melt and quench of the insulator on the channel with PET-MAD, 10 runs (241 atoms): 651 to 1,617 s each on 16 vCPUs (AMD EPYC, Intel Xeon).", "r²SCAN relaxation of the stack in our DFT code, 10 runs (241 atoms): 133 to 693 s each on 16 vCPUs (Intel Xeon)."]}